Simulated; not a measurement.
{"formula": "BiOF", "space_group": "P4/nmm", "property": "Seebeck coefficient against doping and temperature", "of": {"carriers": "holes"}, "method": {"name": "Boltzmann equation at a constant relaxation time, on r²SCAN's bands with spin–orbit coupling", "program": "The DFT code and BoltzTraP2 26.3.1"}, "notes": ["BoltzTraP2 interpolated the bands from 136 k-points that symmetry leaves distinct, and misses further points near the edges by about 1 meV.", "Each mass is that of one parabolic band with as many holes and the same conductivity or Seebeck coefficient.", "The values without an axis are for grains of all orientations side by side.", "While one sign of carrier conducts, the coefficient depends on how the relaxation time changes with energy, and not on its length. The second set of values has scattering in proportion to the density of states, which in doped crystals missed measurements by more, nearly always falling short, and sometimes had the wrong sign.", "Doping only moves the Fermi level in the static crystal's bands, which is crude at 10²¹ per cm³. Phonon drag and polarons are left out, and whether the crystal can be so doped or so heated isn't calculated.", "The remaining notes are on the crystal's structure and ground state.", "With spin–orbit coupling a gap in r²SCAN is usually too narrow, so it needn't be nearer the real one than the gap without."], "caution": "Some of these results are doubtful; see the notes after them.", "values": {"net_doping_per_cm3": [1e+18, 1e+19, 1e+20, 1e+21], "seebeck_coefficient_microvolt_per_K": {"300 K": [684, 485, 288, 104], "600 K": [759, 561, 363, 173], "900 K": [808, 610, 412, 219]}, "seebeck_coefficient_with_scattering_by_density_of_states_microvolt_per_K": {"300 K": [663, 464, 267, 81], "600 K": [722, 524, 326, 130], "900 K": [761, 563, 365, 170]}, "seebeck_coefficient_by_axis_microvolt_per_K": {"a": {"300 K": [720, 522, 323, 132], "600 K": [805, 607, 409, 216], "900 K": [854, 656, 458, 261]}, "c": {"300 K": [667, 469, 271, 84], "600 K": [724, 526, 328, 130], "900 K": [755, 556, 358, 159]}}, "conductivity_over_relaxation_time_1e18_per_ohm_m_s": {"300 K": [0.011, 0.11, 1.1, 11], "600 K": [0.011, 0.11, 1.1, 11], "900 K": [0.01, 0.1, 1.0, 10]}, "conductivity_over_relaxation_time_by_axis_1e18_per_ohm_m_s": {"a": {"300 K": [0.0051, 0.051, 0.53, 6.9], "600 K": [0.007, 0.07, 0.72, 8.1], "900 K": [0.0083, 0.083, 0.84, 8.9]}, "c": {"300 K": [0.023, 0.23, 2.3, 20], "600 K": [0.019, 0.19, 1.9, 16], "900 K": [0.015, 0.15, 1.4, 13]}}, "fermi_level_below_the_valence_band_top_eV": {"300 K": [-0.15, -0.09, -0.03, 0.07], "600 K": [-0.34, -0.22, -0.1, 0.05], "900 K": [-0.55, -0.37, -0.19, 0.01]}, "conductivity_mass_in_electron_masses": {"300 K": [2.5, 2.5, 2.5, 2.5], "600 K": [2.6, 2.6, 2.6, 2.6], "900 K": [2.7, 2.7, 2.7, 2.8]}, "seebeck_mass_in_electron_masses": {"300 K": [4.4, 4.4, 4.3, 3.8], "600 K": [3.9, 3.9, 3.9, 3.8], "900 K": [3.8, 3.8, 3.8, 3.8]}, "highest_power_factor_over_relaxation_time_1e10_W_per_m_K2_s": {"300 K": 13, "600 K": 32, "900 K": 48}, "doping_at_that_power_factor_per_cm3": {"300 K": 5e+20, "600 K": 1e+21, "900 K": 1e+21}, "seebeck_coefficient_at_that_power_factor_microvolt_per_K": {"300 K": 154, "600 K": 173, "900 K": 219}, "gap_of_these_bands_eV": 3.3}, "structure": {"origin_choice": 2, "cell": {"a": 3.741, "c": 6.217}, "sites": [["Bi", "2c", 0.25, 0.25, 0.2077], ["O", "2a", 0.75, 0.25, 0], ["F", "2c", 0.25, 0.25, 0.6531]], "relaxed_in": "r²SCAN", "starting_structure": "a measured one from the Crystallography Open Database"}, "ground_state": {"method": "r²SCAN", "program": "dft", "energy_above_hull_meV_per_atom": 0, "magnetic_order": "none"}, "notes_on_the_results": {"notes": ["The bands have a gap of 3.30 eV, against a gap of 3.77 eV without spin–orbit coupling.", "Within 0.3 eV of their top, the valence bands have maxima at Z (one valley). Valleys with a barrier of under 15 meV between them count as one.", "The highest power factor is sought among the dopings of 10¹⁷ to 10²¹ per cm³ that give the coefficient the carriers' own sign, and leave the Fermi level within 0.5 eV of the gap. At 600 and 900 K it is still rising at one of those limits.", "The remaining notes are on the crystal's structure and ground state.", "Without spin–orbit coupling, a wide gap in r²SCAN of an oxide of Bi is typically within about 10% of the measured edge of absorption."], "on_the_method": {"known_error": "In our only tests with gaps over 1 eV in r²SCAN, on three oxides and TiCoSb, whose gaps reach 2.2 eV, it fell short of all 14 measured coefficients, typically by a third."}}, "run_times": {"this_property": ["r²SCAN+SOC single point with band energies, 2 runs (6 atoms, 100 k-points): 10 s (bands at 15 k-points) and 14 s (bands at 50 k-points) on 4 vCPUs (AMD EPYC).", "r²SCAN+SOC single point with band energies (6 atoms, 100 k-points, bands at 99 k-points): 8 s on 16 vCPUs (AMD EPYC).", "BoltzTraP2, band interpolation and Boltzmann transport (6 atoms, 6 bands, 136 irreducible k-points): 7 s on 4 vCPUs (AMD EPYC).", "BoltzTraP2, band interpolation and search for valleys (6 atoms, 6 bands, 136 irreducible k-points): 4 s on 4 vCPUs (AMD EPYC).", "Together these used 4.5 vCPU-minutes."]}}